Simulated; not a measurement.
{"formula": "MnIr5Al4", "space_group": "P4/mmm", "property": "altermagnetism and spin splitting", "method": {"name": "r²SCAN", "program": "dft", "known_error": "Its classing of a given order agreed with a second analysis for all 137 antiferromagnets in our tests, so it is as sure as the calculated order and structure."}, "notes": ["The values leave out spin–orbit coupling.", "The remaining notes are on the crystal's structure and ground state.", "r²SCAN can give a metal moments that are too large, or that the real one lacks, and can choose the wrong order."], "values": {"is_altermagnet": false, "largest_spin_moment_within_a_sphere_μB": 3.92}, "structure": {"cell": {"a": 3.001, "c": 15.058}, "sites": [["Mn", "1a", 0, 0, 0], ["Ir", "1d", 0.5, 0.5, 0.5], ["Ir", "2h", 0.5, 0.5, 0.106], ["Ir", "2h", 0.5, 0.5, 0.3028], ["Al", "2g", 0, 0, 0.1995], ["Al", "2g", 0, 0, 0.4]], "relaxed_in": "r²SCAN", "starting_structure": "a calculated one from the Alexandria database"}, "ground_state": {"method": "r²SCAN", "program": "dft", "energy_above_hull_meV_per_atom": 9, "magnetic_order": "antiferromagnetic"}, "notes_on_the_results": {"notes": ["In the calculated order, spins are parallel out to 15.00 Å, and opposed in all of the Mn–Mn pairs at 15.06 Å and in none at 15.30 Å. The real crystal's pattern can be another.", "It isn't an altermagnet, since a translation takes one spin's atoms to the other's, which makes the two spins' bands the same at every k-point. None of the orders that were searched is one."]}}